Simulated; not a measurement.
{"formula": "SrMgSi", "space_group": "P6_3/mmc", "property": "effective masses", "method": {"name": "r²SCAN without spin–orbit coupling or phonons, as the bare bands' conductivity masses, averaged over each edge's carriers at 300 K", "program": "The DFT code and BoltzTraP2 26.3.1"}, "notes": ["A carrier's mass is the harmonic mean over directions.", "The distance to the next band is the least at one k-point, among the states within 0.1 eV of the edge."], "caution": "Some of these results are doubtful; see the notes after them.", "structure": {"cell": {"a": 4.623, "c": 8.689}, "sites": [["Sr", "2a", 0, 0, 0], ["Mg", "2c", "1/3", "2/3", 0.25], ["Si", "2d", "1/3", "2/3", 0.75]], "relaxed_in": "r²SCAN", "starting_structure": "a calculated one from the Open Quantum Materials Database"}, "values": {"electron_mass_mₑ": 0.22, "electron_masses_by_direction_mₑ": {"in the ab plane": 0.16, "along c": 0.85}, "electron_density_of_states_mass_mₑ": 0.81, "effective_density_of_conduction_states_at_300_K_per_cm3": 1.8e+19, "conduction_bottom_at": "M", "distance_to_the_next_conduction_band_eV": 0.48, "hole_mass_mₑ": 0.19, "hole_masses_by_direction_mₑ": {"in the ab plane": 1.1, "along c": 0.07}, "hole_density_of_states_mass_mₑ": 0.47, "effective_density_of_valence_states_at_300_K_per_cm3": 8e+18, "valence_top_at": "Γ", "distance_to_the_next_valence_band_eV": 0.0}, "ground_state": {"method": "r²SCAN", "program": "dft", "energy_above_hull_meV_per_atom": 74, "magnetic_order": "none"}, "notes_on_the_results": {"notes": ["The gap of these bands, 0.13 eV, is well under HSE06's with spin–orbit coupling, 0.27, so a light band's mass is probably too light.", "The remaining notes are on the crystal's structure and ground state.", "The crystal lies 74 meV per atom above another structure of this formula, one built by analogy with a form of BaMgSi, in space group P4/nmm.", "Another structure of this formula, one from the Materials Project in space group Pnma, lies 62 meV per atom below the crystal.", "In r²SCAN, a gap as narrow as this crystal's is often half the real one, or less."], "on_the_method": {"known_error": "These bands' gap is far from HSE06's, which our tests don't cover, and a light band's mass can then be off by a factor of two or more."}}, "run_times": {"this_property": ["r²SCAN single point with band energies, 3 runs (6 atoms, 196 k-points): from 17 s (bands at 36 k-points) to 23 s (bands at 198 k-points) on 4 vCPUs (Intel Xeon), summing to 63 s.", "r²SCAN single point with band energies, 3 runs (6 atoms, 196 k-points): from 5 s (bands at 252 k-points) to 6 s (bands at 320 k-points) on 16 vCPUs (AMD EPYC), summing to 16 s.", "BoltzTraP2, band interpolation and Boltzmann transport (6 atoms, 5 bands, 551 irreducible k-points): 32 s on 4 vCPUs (AMD EPYC).", "Together these used 11 vCPU-minutes."]}}